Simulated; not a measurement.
{"formula": "Co2SiO4", "space_group": "Pnma", "property": "relaxed structure and ground state", "method": {"name": "LAK", "program": "VASP 6.6.1", "in_general": "The crystal is relaxed with density functional theory in VASP, a plane-wave PAW code, using LAK, a meta-GGA functional, with spin. DFT starts from a learned potential's guess (PET-MAD or PET-OMat) where that lies near the starting structure, and from the starting structure too where the guess goes far. A few collinear magnetic orders are tried wherever a moment survives, and the relaxation keeps the starting symmetry unless such an order lowers it. All this is at 0 K, for perfectly ordered crystals, without zero-point energy, spin–orbit coupling, a Hubbard U or long-range dispersion forces. VASP gives the energies, forces and stresses, and our own optimiser moves the atoms and the cell, with the stress corrected for the finite cutoff."}, "caution": "Some of these results are doubtful; see the notes after them.", "values": {"volume_Å3_per_atom": 10.75, "density_g_per_cm3": 4.63, "formation_energy_eV_per_atom": -2.043, "band_gap_eV": 1.63, "least_direct_gap_eV": 1.63, "magnetic_order": "antiferromagnetic", "net_spin_moment_μB_per_formula_unit": 0.0, "largest_atomic_spin_moment_μB": 2.62}, "structure": {"cell": {"a": 10.359, "b": 6.051, "c": 4.802}, "sites": [["Co", "4a", 0, 0, 0], ["Co", "4c", 0.2232, 0.25, 0.4927], ["Si", "4c", 0.4044, 0.25, 0.9289], ["O", "4c", 0.0501, 0.25, 0.7128], ["O", "4c", 0.4072, 0.25, 0.2669], ["O", "8d", 0.1639, 0.5348, 0.2834]], "relaxed_in": "LAK", "starting_structure": "a measured one from the Crystallography Open Database", "before_relaxation": {"space_group": "Pnma", "cell": {"a": 10.3, "b": 6.003, "c": 4.782}, "sites": [["Co", "4a", 0, 0, 0], ["Co", "4c", 0.2235, 0.25, 0.4914], ["Si", "4c", 0.4051, 0.25, 0.9282], ["O", "4c", 0.0513, 0.25, 0.7156], ["O", "4c", 0.408, 0.25, 0.2671], ["O", "8d", 0.1642, 0.5336, 0.2817]]}}, "measured": ["Measured at 300 K: a = 10.300 Å, b = 6.003 Å and c = 4.782 Å (Sazonov et al., Acta Crystallographica B, 2008; COD 2104226). The relaxed volume is 1.8% larger. In the measured cell, the relaxed fractional coordinates put every atom within 0.02 Å of its measured place."], "notes_on_the_results": {"notes": ["Relaxed Co₂SiO₄: space group Pnma, 28 atoms in the primitive cell, 10.75 Å³ per atom, 4.63 g/cm³", "Neighbours: Co1 has 6 O (4 at 2.11 and 2 at 2.19 Å) [CoO₆ octahedron, angles 73 to 107°]. Co2 has 6 O at 2.08 to 2.24 Å [CoO₆ octahedron, angles 71 to 111°]. Si has 4 O (1 at 1.62, 2 at 1.64 and 1 at 1.66 Å) [SiO₄ tetrahedron, angles 103 to 116°]. O1 has 1 Si at 1.66 Å and 3 Co (1 at 2.08 and 2 at 2.11 Å). O2 has 1 Si at 1.62 Å and 3 Co (2 at 2.11 and 1 at 2.19 Å). O3 has 1 Si at 1.64 Å and 3 Co (1 at 2.09, 1 at 2.19 and 1 at 2.24 Å). The shortest Co–Si distance is 2.74 Å, Co–Co 3.03 Å and Si–Si 3.68 Å.", "Formation energy: −2.043 eV per atom, from ferromagnetic fcc Co (space group Fm-3m; LAK puts this form 66 meV per atom lower than hcp Co), Si (space group Fd-3m) and O₂ molecules.", "Magnetism: antiferromagnetic, with no net moment. Spins are opposed in all of the Co1–Co1 pairs at 3.03 Å and in half of the Co1–Co2 pairs at 3.24 Å. The spins form (010) layers 1.5 Å apart, two up and two down. The moments within atomic spheres, whose radii are about 0.4 of each atom's shortest bond and so grow with it, are Co1 ±2.61, Co2 ±2.62, O1 ±0.03, O3 ±0.04 μB.", "This is the lowest state found from 31 collinear starts. On the structure relaxed from parallel spins, rougher runs with fewer k-points give the states these energies in meV per Co, by the share of pairs that are opposed: this order (all of Co1–Co1 at 2.99 Å, half of Co1–Co2 at 3.27 Å and all of Co2–Co2 at 3.87 Å), −19.7; none of Co1–Co1 at 2.99 Å, all of Co1–Co2 at 3.27 Å and none of Co2–Co2 at 3.87 Å, −18.5; half of Co1–Co1 at 2.99 Å, 3/4 of Co1–Co2 at 3.27 Å and all of Co2–Co2 at 3.87 Å, −16.1; parallel, 0. With each relaxed and with the full k-points, this state lies 36 meV per Co below parallel spins. In the rougher runs, another order has nearly this one's energy, and a gap in LAK that is about 0.3 eV narrower. The list leaves out further states, from −15.2 up.", "This order shifts atoms by up to 0.01 Å, which is averaged out in the structure above.", "Band gap (LAK): 1.63 eV, direct, at Γ."]}, "run_times": {"this_calculation": ["The learned potential PET-OMat, first guess at the structure, which DFT may not use (28 atoms): 12 s on 4 vCPUs (Intel Xeon).", "VASP, LAK single point, 22 runs (28 atoms, 18 k-points, light settings): from 13 min to 3.2 h (spin-polarised) on 4 vCPUs (AMD EPYC), summing to 23 h.", "VASP, LAK single point, 13 runs (spin-polarised): from 9.3 min (28 atoms, 18 k-points, light settings) to 88 min (28 atoms, 90 k-points) on 16 vCPUs, summing to 7.9 h.", "The learned potential PET-OMat, finite-difference Hessian to precondition DFT's relaxation, 4 runs (28 atoms): 9 to 12 s each on 4 vCPUs (Intel Xeon), summing to 42 s.", "VASP, LAK relaxation, 4 runs (28 atoms, 18 k-points, spin-polarised): from 33 min (5 steps) to 82 min (7 steps) on 16 vCPUs (Intel Xeon), summing to 3.2 h.", "VASP, LAK single point with band energies (28 atoms, 90 k-points, bands at 97 k-points, spin-polarised): 77 min on 32 vCPUs (AMD EPYC).", "Together these used 311 vCPU-hours."]}}